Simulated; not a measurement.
{"formula": "Y3MgZn4", "space_group": "R-3m", "property": "orbital make-up of the electronic states", "method": {"name": "r²SCAN, with Löwdin's projections of the states", "program": "our DFT code", "known_error": "In our tests on 61 crystals, our DFT code and VASP agreed within 0.05 eV on a centre and 1 point on a share nine times in ten, but another choice of orbitals often changes a share by 10 to 60% of itself, and typically moves a centre by 0.1 eV, or by 0.3 for an early metal's d and 0.7 for a metal's p."}, "notes": ["Our DFT code projects the states on free atoms' orbitals, made orthogonal by Löwdin's method, and our own script averages over energy, so counts and shares are approximate.", "A shell's centre is the mean energy of the middle 80% of its filled states, over all its element's atoms, and its marks are the means around their 10% and 90% points. Its count includes its share of the bonds, so a formally empty shell has one too.", "In our tests against measurement (in arXiv:1505.05245 and arXiv:2007.11150), r²SCAN put the d states of Zn and Cd 1.6 to 3.2 eV too high.", "Energies are from the Fermi level, and states are counted down to −17 eV. A shell may have gaps between its marks, so its centre is a mean and needn't be a level. Weight in a distant band can pull a mark far out, and the centre too.", "Densities of states are of both spins, and are converged to about 5%, except beside narrow peaks and in dips. Those at the Fermi level are averaged over about 0.1 eV, so beside a steep edge they take in its tail.", "The rest of the states lies in shells that aren't named, such as most elements' outer s, or in no orbital, as between the atoms. Most metals' empty p shells aren't projected on, so their neighbours' counts and shares take in part of that weight.", "The d shell of Y is wide enough to take in part of the neighbours' states, so its weight in the filled states and at the Fermi level can be too high."], "structure": {"cell": {"a": 4.915, "c": 24.504}, "sites": [["Y", "3a", 0, 0, 0], ["Y", "6c", 0, 0, 0.2445], ["Mg", "3b", 0, 0, 0.5], ["Zn", "6c", 0, 0, 0.1248], ["Zn", "6c", 0, 0, 0.3741]], "relaxed_in": "r²SCAN", "starting_structure": "a calculated one from the Alexandria database"}, "values": {"filled_shells": {"Y 4d": {"electrons_per_atom": 2.7, "centre_eV": -1.77, "lower_mark_eV": -4.7, "upper_mark_eV": -0.3}, "Zn 3d": {"electrons_per_atom": 9.9, "centre_eV": -7.26, "lower_mark_eV": -7.4, "upper_mark_eV": -7.1}}, "states_at_the_fermi_level_per_eV_per_atom": 0.53, "mean_states_per_eV_per_atom_in_ranges_from_the_fermi_level": {"−1.5 to 0 eV": 0.63, "−0.3 to 0 eV": 0.65, "0 to 0.3 eV": 0.49, "0 to 1.5 eV": 0.48}, "shares_at_the_fermi_level_percent": {"Y 4d": 66, "Zn 3d": 1, "the rest": 33}, "states_at_the_fermi_level_per_eV_per_atom_of_its_element": {"Y 4d": 0.93, "Zn 3d": 0.012}}, "ground_state": {"method": "r²SCAN", "program": "our DFT code", "energy_above_hull_meV_per_atom": 35, "magnetic_order": "none"}, "notes_on_the_results": {"notes": ["Within 1.5 eV of the Fermi level the density of states, per eV and atom and averaged over about 0.1 eV, is highest (0.70) at −1.35 eV. It stays above half of that from −1.73 to +0.68 eV, which reaches beyond those 1.5 eV. Within 1.5 eV of the Fermi level it is lowest (0.28) at +0.80 eV."]}, "run_times": {"this_property": ["Our DFT code, r²SCAN single point with density of states (8 atoms, 9×9×9 k-mesh, 16×16×16 k-mesh for the density of states): 26 s on 16 vCPUs (AMD EPYC)."]}}